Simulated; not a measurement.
{"formula": "Ce3Rh2Si2", "space_group": "Pbcm", "property": "altermagnetism and spin splitting", "method": {"name": "r²SCAN", "program": "dft", "known_error": "Its classing of a given order agreed with a second analysis for all 137 antiferromagnets in our tests, so it is as sure as the calculated order and structure."}, "notes": ["The remaining notes are on the crystal's structure and ground state.", "r²SCAN leaves the 4f electron of trivalent Ce at the Fermi level, which can make an insulator a metal. A partly filled 4f shell has several states in r²SCAN, and a calculation can end in one that is up to 0.1 eV per atom above the lowest.", "r²SCAN can give a metal moments that are too large, or that the real one lacks, and can choose the wrong order."], "structure": {"cell": {"a": 5.644, "b": 7.991, "c": 13.157}, "sites": [["Ce", "4d", 0.1434, 0.2479, 0.25], ["Ce", "8e", 0.3552, 0.6064, 0.5989], ["Rh", "8e", 0.1234, 0.537, 0.0909], ["Si", "4c", 0.1412, 0.25, 0], ["Si", "4d", 0.3491, 0.6017, 0.25]], "relaxed_in": "r²SCAN", "starting_structure": "a calculated one from the Materials Project"}, "values": {"is_altermagnet": false, "largest_spin_moment_within_a_sphere_μB": 0.86, "best_other_order_less_best_altermagnet_meV_per_magnetic_atom": -8.5}, "ground_state": {"method": "r²SCAN", "program": "dft", "energy_above_hull_meV_per_atom": 0, "magnetic_order": "antiferromagnetic"}, "notes_on_the_results": {"notes": ["In the calculated order, spins are opposed in all of the Ce2–Ce2 pairs at 3.47 Å and in all at 3.51 Å. An element's sites are numbered as they come in the structure. The real crystal's pattern can be another.", "It isn't an altermagnet, since an inversion takes one spin's atoms to the other's, which makes the two spins' bands the same at every k-point. Of the orders that were searched, the best altermagnet lies 8.5 meV per Ce higher. That compares the best order of each sort on the structure and k-points of the search's rougher runs, and so leaves out what each gains by relaxing."]}}